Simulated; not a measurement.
{"formula": "TlAgRuF6", "space_group": "C2", "property": "electric field gradients and quadrupole couplings", "method": {"name": "r²SCAN", "program": "dft", "known_error": "In our tests on 74 crystals, none a known magnet or with a U, 83 quadrupole couplings lay typically 10% from the measured ones, but small ones can be far off, and in four salts with nearly degenerate d orbitals Fe's Mössbauer splittings were mostly 1.6 to 3 times too large."}, "notes": ["The gradients are for atoms at rest. Vzz is the tensor's principal value of largest size. A coupling is the size of eQVzz/h, for the isotope's tabulated quadrupole moment Q (Stone, IAEA, INDC(NDS)-0833, 2021). A site's number counts its element's sites in the structure's order.", "Spin–orbit coupling is left out, which can move the gradients at and beside Tl. In our tests it moved some heavy elements' by next to nothing, and Bi's in Bi₂Se₃ by over half.", "We haven't compared a gradient at Tl with measurement, so the known error doesn't cover it.", "The gradients are those of the magnetic state, whose order, uneven filling of the orbitals or slight distortion can give a site a gradient or an asymmetry that the structure's symmetry forbids. Where it makes a site's atoms differ, the largest is given. An NQR line leaves out the hyperfine field of that order, which would split it.", "The remaining notes are on the crystal's structure and ground state.", "The magnetic orders were compared without spin–orbit coupling, which is strong on Ru, and can change which is lowest.", "r²SCAN can choose the wrong magnetic order, or give one to a crystal that really has none."], "caution": "Some of these results are doubtful; see the notes after them.", "values": {"sites": {"Tl": {"Vzz_1e21_V_per_m2": -2.63, "asymmetry": 0.58}, "Ag": {"Vzz_1e21_V_per_m2": -5.77, "asymmetry": 0.92}, "Ru": {"Vzz_1e21_V_per_m2": 24.0, "asymmetry": 0.14, "Vzz_axis": "along b", "isotope": "101Ru", "quadrupole_coupling_size_MHz": 267, "highest_NQR_line_MHz": 79.9}, "F1": {"Vzz_1e21_V_per_m2": 12.6, "asymmetry": 0.45}, "F2": {"Vzz_1e21_V_per_m2": 12.0, "asymmetry": 0.24}, "F3": {"Vzz_1e21_V_per_m2": 12.9, "asymmetry": 0.38}}}, "structure": {"cell": {"a": 6.349, "b": 9.665, "c": 5.32, "beta": 92.32}, "sites": [["Tl", "2a", 0, 0, 0], ["Ag", "2b", 0, 0.7053, 0.5], ["Ru", "2b", 0, 0.3403, 0.5], ["F", "4c", 0.1394, 0.4862, 0.6859], ["F", "4c", 0.1496, 0.199, 0.6885], ["F", "4c", 0.2328, 0.3327, 0.272]], "relaxed_in": "r²SCAN", "starting_structure": "a calculated one from the Alexandria database"}, "ground_state": {"method": "r²SCAN", "program": "dft", "energy_above_hull_meV_per_atom": 29, "magnetic_order": "antiferromagnetic"}, "notes_on_the_results": {"notes": ["By Löwdin's projections, Ru's d orbitals hold 5.86 electrons, and dxy + dx²−y² − (dxz + dyz)/2 − dz² is +0.68, with z along the axis of Vzz. These counts move charge from anions to cations, so they compare only between sites with like neighbours, and to about 0.03 electron. A positive imbalance makes Vzz more positive, but uneven p orbitals, which aren't counted, often outweigh it.", "Where the asymmetry is near 1, Vzz's sign and axis say little.", "The remaining notes are on the crystal's structure and ground state.", "The crystal's relaxation began in space group P312 with 9 atoms in the primitive cell, and didn't keep that symmetry.", "Without a U, the gap in r²SCAN of a compound with moments on an open d shell can be several times too narrow."]}, "run_times": {"this_property": ["r²SCAN single point with electric field gradients (18 atoms, 144 k-points, spin-polarised): 31 s on 16 vCPUs (AMD EPYC).", "r²SCAN single point (18 atoms, 144 k-points, spin-polarised): 75 s on 16 vCPUs (Intel Xeon).", "Together these used 28 vCPU-minutes."]}}